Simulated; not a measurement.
{"formula": "FeGe", "space_group": "P2_13", "property": "relaxed structure and ground state", "method": {"name": "PBE+D3", "program": "dft", "in_general": "The crystal is relaxed with density functional theory in a plane-wave PAW code, using PBE+D3, with spin. That is PBE, a GGA functional, with the D3(BJ) correction for dispersion forces. DFT starts from a learned potential's guess (PET-MAD or PET-OMat) where that lies near the starting structure, and from the starting structure too where the guess goes far. A few collinear magnetic orders are tried wherever a moment survives, and the relaxation keeps the starting symmetry unless such an order lowers it. All this is at 0 K, for perfectly ordered crystals, without zero-point energy, spin–orbit coupling or a Hubbard U."}, "structure": {"cell": {"a": 4.612}, "sites": [["Fe", "4a", 0.1135, 0.1135, 0.1135], ["Ge", "4a", 0.4078, 0.4078, 0.4078]], "relaxed_in": "PBE+D3", "starting_structure": "a measured one from the Crystallography Open Database", "before_relaxation": {"space_group": "P2_13", "cell": {"a": 4.689}, "sites": [["Fe", "4a", 0.115, 0.115, 0.115], ["Ge", "4a", 0.408, 0.408, 0.408]]}}, "values": {"volume_Å3_per_atom": 12.26, "density_g_per_cm3": 8.7, "formation_energy_eV_per_atom": -0.189, "band_gap_eV": 0.0, "magnetic_order": "ferromagnetic", "net_spin_moment_μB_per_formula_unit": 1.03, "largest_atomic_spin_moment_μB": 1.12}, "measured": ["Measured at an unlisted temperature: a = 4.689 Å (Lebech et al., Journal of Physics: Condensed Matter 1, 6105, 1989; COD 1524803). The relaxed volume is 4.8% smaller. In the measured cell, the relaxed fractional coordinates put every atom within 0.02 Å of its measured place."], "notes_on_the_results": {"notes": ["Relaxed FeGe: space group P2_13, 8 atoms in the primitive cell, 12.26 Å³ per atom, 8.70 g/cm³", "Neighbours: Fe has 7 Ge (1 at 2.35, 3 at 2.40 and 3 at 2.59 Å) and 6 Fe at 2.83 Å. Ge has 7 Fe (1 at 2.35, 3 at 2.40 and 3 at 2.59 Å). The shortest Ge–Ge distance is 2.86 Å.", "Formation energy: −0.189 eV per atom, from ferromagnetic bcc Fe (space group Im-3m) and Ge (space group Fd-3m).", "Magnetism: ferromagnetic, with a net moment of 1.03 μB per formula unit (μ₀M = 0.488 T). The moments within atomic spheres, whose radii are about 0.4 of each atom's shortest bond and so grow with it, are Fe 1.12, Ge −0.05 μB.", "This is the lowest state found from 14 collinear starts. On the structure relaxed from parallel spins, rougher runs with fewer k-points give the states these energies in meV per Fe, by the share of Fe–Fe pairs that are opposed: parallel, 0; 1/3 at 2.83 Å, 2/3 at 4.20 Å and 1/3 at 4.43 Å, +28; 1/3 at 2.83 Å, 1/3 at 4.20 Å and 2/3 at 4.43 Å, +29; 1/3 at 2.83 Å, 2/3 at 4.20 Å and 2/3 at 4.43 Å, +32. With each relaxed and with the full k-points, the best other state lies 21 meV per Fe higher. The list leaves out further states, from +41 up.", "Band gap (PBE+D3): none, so it is a metal. The density of states at the Fermi level, averaged over about 0.1 eV, is 0.78 per eV per atom. Its spin polarisation is 84%, in favour of the minority spin."]}, "run_times": {"this_calculation": ["PBE+D3 single point, 10 runs: from 8 s (8 atoms, 432 k-points, light settings) to 66 s (16 atoms, 6×6×6 k-mesh, spin-polarised, light settings) on 4 vCPUs (AMD EPYC), summing to 4.5 min.", "PBE+D3 single point, 7 runs (16 atoms, spin-polarised): from 12 s (216 k-points, light settings) to 45 s (512 k-points) on 16 vCPUs (AMD EPYC), summing to 2.3 min.", "PBE+D3 relaxation (8 atoms, 432 k-points, spin-polarised, 5 steps): 46 s on 4 vCPUs (AMD EPYC).", "PBE+D3 relaxation, 2 runs (16 atoms, 180 k-points, spin-polarised): 27 s (6 steps) and 40 s (7 steps) on 16 vCPUs (AMD EPYC).", "PBE+D3 single point, 2 runs (16 atoms, 216 k-points, spin-polarised, light settings): 26 to 27 s each on 16 vCPUs (AMD EPYC).", "PBE+D3 single point with band energies (8 atoms, 1,024 k-points, bands at 121 k-points, spin-polarised): 30 s on 4 vCPUs (AMD EPYC).", "s-dftd3, D3 dispersion energies at several volumes (8 atoms): 1 s on 4 vCPUs (Intel Xeon).", "Together these used 92 vCPU-minutes."]}}